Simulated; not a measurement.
{"formula": "C18H14O", "space_group": "P2_1", "property": "band gap", "method": {"name": "HSE06, without phonons or spin–orbit coupling, but for the values that name the coupling", "program": "dft", "known_error": ""}, "notes": ["Coordinates of k are in the reciprocal axes of the conventional cell."], "structure": {"cell": {"a": 10.306, "b": 4.701, "c": 13.619, "beta": 98.23}, "sites": [["C", "2a", 0.0074, 0.0098, 0.218], ["C", "2a", 0.028, 0.4492, 0.6878], ["C", "2a", 0.0394, 0.0821, 0.3966], ["C", "2a", 0.0657, 0.3602, 0.8712], ["C", "2a", 0.107, 0.2041, 0.2104], ["C", "2a", 0.1303, 0.255, 0.6787], ["C", "2a", 0.1383, 0.2758, 0.3876], ["C", "2a", 0.1714, 0.3393, 0.2946], ["C", "2a", 0.2024, 0.4966, 0.9006], ["C", "2a", 0.2199, 0.0905, 0.6738], ["C", "2a", 0.2939, 0.3085, 0.9596], ["C", "2a", 0.3213, 0.8948, 0.664], ["C", "2a", 0.3244, 0.7581, 0.5728], ["C", "2a", 0.3696, 0.1417, 0.004], ["C", "2a", 0.419, 0.8324, 0.7441], ["C", "2a", 0.4215, 0.5608, 0.5624], ["C", "2a", 0.4823, 0, 0.3581], ["C", "2a", 0.4836, 0.1367, 0.2675], ["H", "2a", 0.0025, 0.0396, 0.0147], ["H", "2a", 0.0132, 0.0321, 0.469], ["H", "2a", 0.0797, 0.1386, 0.8503], ["H", "2a", 0.1359, 0.2482, 0.1384], ["H", "2a", 0.1895, 0.375, 0.4539], ["H", "2a", 0.1909, 0.6958, 0.9402], ["H", "2a", 0.2483, 0.4918, 0.2871], ["H", "2a", 0.2428, 0.5525, 0.8331], ["H", "2a", 0.2497, 0.8097, 0.511], ["H", "2a", 0.4178, 0.9403, 0.8144], ["H", "2a", 0.4057, 0.8478, 0.3667], ["H", "2a", 0.423, 0.4542, 0.492], ["H", "2a", 0.4072, 0.0928, 0.2061], ["H", "2a", 0.439, -0.0058, 0.0404], ["O", "2a", 0.0051, 0.8509, 0.047]], "relaxed_in": "r²SCAN+rVV10", "starting_structure": "a measured one from the Crystallography Open Database"}, "values": {"band_gap_eV": 3.3, "gap_type": "indirect", "valence_top_at": "zone-boundary point k = (0.5, 0.5, 0)", "conduction_bottom_at": "Γ", "least_direct_gap_eV": 3.54, "least_direct_gap_at": "zone-boundary point k = (0.5, 0.5, 0)", "band_gap_with_spin_orbit_eV": 3.3}, "ground_state": {"method": "r²SCAN+rVV10", "program": "dft", "energy_above_hull_meV_per_atom": 279, "band_gap_eV": 2.67, "magnetic_order": "none"}, "notes_on_the_results": {"notes": ["Spin–orbit coupling doesn't change the gap in r²SCAN on this structure, and so is taken not to change HSE06's."]}, "run_times": {"this_property": ["HSE06 single point with band energies (66 atoms, 18 k-points, bands at 6 k-points): 38 s on 32 vCPUs (Intel Xeon).", "r²SCAN single point, 2 runs (66 atoms): 7 s (16 k-points) and 43 s (70 k-points) on 16 vCPUs.", "r²SCAN single point with band energies, 3 runs (66 atoms, 16 k-points): from 19 s (bands at 10 k-points) to 55 s (bands at 56 k-points) on 16 vCPUs (Intel Xeon), summing to 1.7 min.", "r²SCAN+SOC single point with band energies (66 atoms, 16 k-points, with a search for the band edges over many further k-points): 3.0 min on 16 vCPUs (Intel Xeon).", "Together these used 1.8 vCPU-hours.", "Of these, the runs added for a study of the band edges with spin–orbit coupling (methods run: r²SCAN, r²SCAN+SOC) used 89 vCPU-minutes.", "A calculation may also rest on runs that weren't added for it."]}}